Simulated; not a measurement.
{"formula": "Ca2V(HPO4)2(PO4)·H2O", "space_group": "C2/c", "property": "magnetic ordering temperature, exchange couplings and magnons", "method": {"name": "r²SCAN+U (U = 1 eV on V) fit to collinear orders' energies, with a classical Monte Carlo", "program": "The DFT code and UppASD 6.0.2", "known_error": "On oxides and fluorides with a U it was mostly too low, and came within a quarter of the measured ordering temperature for 7 of 9 in our first test but only 1 of 11 in a second, where it gave 0.1 to 2 times the measured one, and it was far too high for a ferromagnetic iodide."}, "notes": ["These values belong to the calculated collinear order, which may well not be the real one, and another order would have others.", "The couplings are from the energies of collinear orders, with the relaxed crystal held. 16 runs were made, in cells of up to 92 atoms. The k-meshes have 12 to 27 points.", "The Curie–Weiss temperature is much rougher than an ordering temperature, and can have the wrong sign where couplings compete.", "A coupling's neighbours are the number of such pairs that an atom of its first site has, on average.", "With the same couplings, quantum spins S would have mean-field and Curie–Weiss temperatures (S + 1)/S times as large as these classical ones.", "With a U the couplings and magnons may still be too strong. Classical spins order too low, which can hide that in the temperature.", "The remaining notes are on the crystal's structure and ground state.", "In our tests on oxides, the gap in r²SCAN with a U missed measured ones by 0.5 eV on average, and was about as often too wide as too narrow.", "r²SCAN+U can choose the wrong magnetic order, or give one to a crystal that really has none."], "caution": "Some of these results are doubtful; see the notes after them.", "values": {"curie_temperature_K": null, "mean_field_temperature_K": 3.7, "curie_weiss_temperature_K": 3.7, "model_keeps_the_order": true, "magnon_bandwidth_meV": 1.9, "mean_spins_with_what_they_induce_μB": {"V": 2.0}, "chief_couplings": [{"pair": "V–V", "distance_Å": 4.62, "neighbours": 2, "J_meV": 0.48}]}, "structure": {"cell": {"a": 7.499, "b": 15.507, "c": 9.109, "beta": 113.15}, "sites": [["Ca", "8f", 0.2277, 0.0089, 0.937], ["V", "4c", 0.25, 0.25, 0], ["H", "8f", 0.0785, 0.1362, 0.2115], ["H", "8f", 0.1156, 0.3052, 0.4521], ["P", "4e", 0, 0.6035, 0.25], ["P", "8f", 0.1714, 0.1515, 0.6507], ["O", "4e", 0, 0.0998, 0.25], ["O", "8f", 0.0396, 0.2238, 0.5524], ["O", "8f", 0.0357, 0.452, 0.6272], ["O", "8f", 0.0874, 0.0606, 0.6194], ["O", "8f", 0.1571, 0.3558, 0.4083], ["O", "8f", 0.1869, 0.3433, 0.8416], ["O", "8f", 0.2524, 0.334, 0.1683]], "relaxed_in": "r²SCAN+U (U = 1 eV on V)", "starting_structure": "a measured one from the Crystallography Open Database"}, "ground_state": {"method": "r²SCAN+U", "program": "dft", "energy_above_hull_meV_per_atom": 6, "magnetic_order": "ferromagnetic", "kind_of_order_is_decided_in_this_method": false}, "notes_on_the_results": {"notes": ["They are fitted to E = −Σ J e·e over pairs of unit vectors, so a positive J favours parallel spins. There are 7 couplings, out to 9.1 Å, which take in those of longer bonds. Of the couplings, 6 are too small to tell from none, and taken as none. The fit misses the energies by 0.00 meV per spin, where those energies span 0.96 meV per spin.", "All of one atom's couplings add up to: V +0.96 meV.", "In the model this order is stable against every small turn, so no spiral, canting or other order lies lower.", "In a classical Monte Carlo (UppASD) it orders at 0.12 K, against 3.7 K in mean field. Its couplings of over a twentieth of the strongest join the spins only into chains. The Monte Carlo's figure then rests on what little holds the order together, and on the shape of the sample that was simulated, so it isn't given as a value. Whether and where the real crystal orders would also depend on quantum fluctuations and on the anisotropy, which is left out.", "The magnons are from linear spin-wave theory without anisotropy, and some spins twist almost freely, at least in one direction, so no stiffness is given for the long waves.", "The remaining notes are on the crystal's structure and ground state.", "The magnetic order is undecided, since the lowest states are too close to rank with confidence."]}, "run_times": {"this_property": ["r²SCAN+U single point, 16 runs (spin-polarised): from 20 s (46 atoms, 3×3×3 k-mesh) to 74 s (92 atoms, 12 k-points) on 16 vCPUs (AMD EPYC), summing to 12 min.", "UppASD, classical Heisenberg Monte Carlo temperature scan with the model's ground state and spin waves (2 spins and 2 couplings per cell, supercells of some thousands of spins): 33 s on 16 vCPUs (AMD EPYC).", "Together these used 3.2 vCPU-hours."]}}